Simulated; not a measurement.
{"formula": "CuIn5Se8", "space_group": "P-42m", "property": "infrared spectrum", "method": {"name": "r²SCAN+rVV10, from the harmonic vibrations at Γ and the Born charges, with the response to a field in r²SCAN", "program": "dft", "known_error": "In our tests of r²SCAN on 200 measured infrared and Raman lines of 41 crystals, half of the frequencies were within 1.6% and nine in ten within 7%, soft ones worst, but no intensity was compared with a measurement."}, "notes": ["By symmetry, the optical modes are 5A1 + 3B1, seen in Raman spectra alone; 6B2 + 11E, seen in both Raman and infrared spectra; and 3A2, seen in neither.", "Only a few kinds of bond are examined in naming a mode's motion, so it may also stretch others.", "The lines are at their harmonic, transverse frequencies. Stability away from Γ wasn't calculated. Intensities are areas, averaged over directions and for a mole of the formula as it's written. A relative one has the largest as 100, and is null where symmetry forbids the line. Brackets give the direction of the field that is absorbed. Only the main shares of the kinetic energy are given.", "The remaining notes are on the crystal's structure and ground state.", "r²SCAN+rVV10 puts Cu's and Ag's filled d levels too high, so such a compound's gap is typically 0.6 to 1.1 eV too narrow, and can close."], "caution": "Some of these results are doubtful; see the notes after them.", "structure": {"cell": {"a": 5.78, "c": 11.51}, "sites": [["Cu", "1a", 0, 0, 0], ["In", "1b", 0.5, 0.5, 0.5], ["In", "4m", 0, 0.5, 0.2378], ["Se", "4n", 0.2263, 0.2263, 0.3842], ["Se", "4n", 0.2583, 0.2583, 0.8963]], "relaxed_in": "r²SCAN+rVV10", "starting_structure": "a calculated one from the Materials Project"}, "values": {"infrared_active_lines": 17, "strongest_line_cm-1": 161, "its_intensity_km_per_mol": 417, "total_intensity_km_per_mol": 2360, "highest_polar_longitudinal_frequency_cm-1": 236, "lines": [{"frequency_cm-1": 40, "symmetry": "E (⊥ c)", "relative_intensity": 3, "raman_active": true, "kinetic_energy": "In 47%, Se 40%"}, {"frequency_cm-1": 49, "symmetry": "E (⊥ c)", "relative_intensity": 0, "raman_active": true, "kinetic_energy": "Se 48%, In 36%, Cu 16%"}, {"frequency_cm-1": 52, "symmetry": "A2", "relative_intensity": null, "raman_active": false, "kinetic_energy": "In 65%, Se 35%"}, {"frequency_cm-1": 58, "symmetry": "E (⊥ c)", "relative_intensity": 4, "raman_active": true, "kinetic_energy": "In 58%, Se 40%"}, {"frequency_cm-1": 65, "symmetry": "B1", "relative_intensity": null, "raman_active": true, "kinetic_energy": "In 71%, Se 29%"}, {"frequency_cm-1": 66, "symmetry": "B2 (∥ c)", "relative_intensity": 1, "raman_active": true, "kinetic_energy": "Cu 52%, Se 41%"}, {"frequency_cm-1": 69, "symmetry": "A1", "relative_intensity": null, "raman_active": true, "kinetic_energy": "Se 55%, In 45%"}, {"frequency_cm-1": 76, "symmetry": "E (⊥ c)", "relative_intensity": 5, "raman_active": true, "kinetic_energy": "Se 51%, In 49%"}, {"frequency_cm-1": 85, "symmetry": "E (⊥ c)", "relative_intensity": 0, "raman_active": true, "kinetic_energy": "Se 48%, In 48%"}, {"frequency_cm-1": 91, "symmetry": "B2 (∥ c)", "relative_intensity": 11, "raman_active": true, "kinetic_energy": "In 49%, Se 45%"}, {"frequency_cm-1": 130, "symmetry": "A1", "relative_intensity": null, "raman_active": true, "kinetic_energy": "Se 100%"}, {"frequency_cm-1": 136, "symmetry": "B2 (∥ c)", "relative_intensity": 2, "raman_active": true, "kinetic_energy": "Se 81%"}, {"frequency_cm-1": 157, "symmetry": "A1", "relative_intensity": null, "raman_active": true, "kinetic_energy": "Se 95%"}, {"frequency_cm-1": 160, "symmetry": "B2 (∥ c)", "relative_intensity": 0, "raman_active": true, "kinetic_energy": "Se 73%, Cu 23%", "motion": "stretches Cu–Se"}, {"frequency_cm-1": 161, "symmetry": "E (⊥ c)", "relative_intensity": 100, "raman_active": true, "kinetic_energy": "Cu 45%, Se 41%", "motion": "stretches Cu–Se"}, {"frequency_cm-1": 172, "symmetry": "A2", "relative_intensity": null, "raman_active": false, "kinetic_energy": "Se 93%", "motion": "stretches In–Se"}, {"frequency_cm-1": 172, "symmetry": "E (⊥ c)", "relative_intensity": 44, "raman_active": true, "kinetic_energy": "Se 59%, In 29%", "motion": "stretches In–Se"}, {"frequency_cm-1": 180, "symmetry": "E (⊥ c)", "relative_intensity": 13, "raman_active": true, "kinetic_energy": "Se 54%, In 43%", "motion": "stretches In–Se"}, {"frequency_cm-1": 183, "symmetry": "B1", "relative_intensity": null, "raman_active": true, "kinetic_energy": "Se 95%", "motion": "stretches In–Se"}, {"frequency_cm-1": 187, "symmetry": "A1", "relative_intensity": null, "raman_active": true, "kinetic_energy": "Se 100%", "motion": "stretches In–Se"}, {"frequency_cm-1": 200, "symmetry": "B2 (∥ c)", "relative_intensity": 75, "raman_active": true, "kinetic_energy": "Se 70%, In 30%", "motion": "stretches In–Se"}, {"frequency_cm-1": 207, "symmetry": "E (⊥ c)", "relative_intensity": 84, "raman_active": true, "kinetic_energy": "Se 55%, In 45%", "motion": "stretches In–Se"}, {"frequency_cm-1": 212, "symmetry": "E (⊥ c)", "relative_intensity": 74, "raman_active": true, "kinetic_energy": "Se 50%, In 49%", "motion": "stretches In–Se"}, {"frequency_cm-1": 214, "symmetry": "B2 (∥ c)", "relative_intensity": 83, "raman_active": true, "kinetic_energy": "In 59%, Se 41%", "motion": "stretches In–Se"}, {"frequency_cm-1": 221, "symmetry": "A2", "relative_intensity": null, "raman_active": false, "kinetic_energy": "Se 72%, In 28%", "motion": "stretches In–Se"}, {"frequency_cm-1": 223, "symmetry": "E (⊥ c)", "relative_intensity": 66, "raman_active": true, "kinetic_energy": "Se 63%, In 37%", "motion": "stretches In–Se"}, {"frequency_cm-1": 231, "symmetry": "B1", "relative_intensity": null, "raman_active": true, "kinetic_energy": "Se 76%, In 24%", "motion": "stretches In–Se"}, {"frequency_cm-1": 235, "symmetry": "A1", "relative_intensity": null, "raman_active": true, "kinetic_energy": "Se 51%, In 49%", "motion": "stretches In–Se"}]}, "ground_state": {"method": "r²SCAN+rVV10", "program": "dft", "energy_above_hull_meV_per_atom": 1, "magnetic_order": "none"}, "notes_on_the_results": {"notes": ["The second strongest line, at 207 cm⁻¹, is 84% as strong as the strongest, so a small error could make them change places.", "The Born charges, as means over directions and each element's atoms, are 0.93 for Cu, 2.86 for In and −1.90 for Se. A line's dipole needn't follow from the mean Born charges, since their principal values run from −2.66 to −0.85 for Se."]}, "run_times": {"this_property": ["r²SCAN+rVV10 finite-difference Γ-point phonons with their ground state (14 atoms, 100 k-points): 2.4 min on 16 vCPUs (AMD EPYC).", "r²SCAN DFPT permittivity and Born charges with their ground state (14 atoms, 100 k-points, further k-points of its own for the field's response): 69 s on 16 vCPUs (AMD EPYC).", "Together these used 56 vCPU-minutes."]}}